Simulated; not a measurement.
{"formula": "Cr2NiPt5", "space_group": "Pbam", "property": "relaxed structure and formation energy", "method": {"name": "r²SCAN", "program": "our DFT code", "known_error": "On magnetic metals in our tests, it missed measured formation enthalpies by 0.08 eV per atom and volumes by 2% on average. Its competing phases and elements may have used any of our builds. Put on one zero, their energies agreed within 0.13 meV per atom in nine of ten, but about one magnetic run in fifty ended in another state."}, "notes": ["A learned potential took the relaxation's first steps, and DFT finished it. No distortion of lower symmetry was looked for, except any that an order of spins or orbitals brings, so the crystal may be unstable against one.", "The values with spin–orbit coupling rest on a further run, with no atom moved and the spins started along c. All the others leave it out. In our tests on six compounds, our DFT code and VASP differed by 0.01 eV per atom on average in the coupling's effect on the formation energy.", "The hull is built from a list of measured and predicted phases of these elements, in the same method. Most of those were relaxed by a learned potential and then loosely by DFT, which in a few left the potential's cell as it was.", "In our tests the cohesive energies of 22 transition metals missed by 0.4 eV per atom on average, and a compound carries its elements' errors in proportion.", "The states at the Fermi level are averaged over about 0.1 eV.", "A label such as Pt1 counts that element's sites, in the structure's order.", "The formation energy is relative to antiferromagnetic bcc Cr, ferromagnetic fcc Ni and fcc Pt.", "Our list of phases has no other structure of this formula, so none was compared.", "r²SCAN puts the magnetic metals Cr, Fe and Co too low in energy beside many of their compounds, so one that has been made can seem unstable, most of all where that element is among its competing phases. In our tests, the formation energies of CoSb, Co₂P, Zr₂Co, HfCo₂, FeGe, FeSi and Cr₃Si lay about 0.1 to 0.2 eV per atom above measured ones, but those of Pt's alloys with Cr or Fe (CrPt₃, FePt, FePt₃ and Fe₃Pt) lay about as far below.", "r²SCAN can give a metal moments that are too large, or that the real one lacks, and can choose the wrong order."], "structure": {"cell": {"a": 5.443, "b": 10.837, "c": 3.884}, "sites": [["Cr", "4g", 0.2369, 0.3724, 0], ["Ni", "2b", 0, 0, 0.5], ["Pt", "2d", 0, 0.5, 0.5], ["Pt", "4g", 0.2325, 0.1174, 0], ["Pt", "4h", 0.0204, 0.7572, 0.5]], "relaxed_in": "r²SCAN", "before_relaxation": {"source": "a guess, made by putting other elements into another crystal's structure, and relaxing or resizing it with learned potentials", "space_group": "Pbam", "cell": {"a": 5.443, "b": 10.873, "c": 3.864}, "sites": [["Cr", "4g", 0.2349, 0.3727, 0], ["Ni", "2b", 0, 0, 0.5], ["Pt", "2d", 0, 0.5, 0.5], ["Pt", "4g", 0.2299, 0.1173, 0], ["Pt", "4h", 0.0233, 0.7564, 0.5]]}}, "values": {"formation_energy_eV_per_atom": -0.315, "energy_above_hull_meV_per_atom": 28, "cohesive_energy_eV_per_atom": 5.32, "band_gap_eV": 0.0, "states_at_fermi_level_per_eV_per_atom": 0.78, "unenhanced_sommerfeld_coefficient_mJ_per_K2_per_mol_of_atoms": 1.85, "density_g_per_cm3": 16.5, "volume_Å3_per_atom": 14.32, "magnetic_order": "ferrimagnetic", "kind_of_order_is_decided_in_this_method": true, "net_moment_μB_per_formula_unit": 4.68, "formation_energy_with_spin_orbit_eV_per_atom": -0.301, "band_gap_with_spin_orbit_eV": 0.0, "states_at_fermi_level_with_spin_orbit_per_eV_per_atom": 0.84, "dimensions_of_bonding": 3, "is_polar": false, "nearest_neighbours_Å": {"Ni–Pt": 2.63, "Cr–Pt": 2.66}, "neighbours": {"Cr": "10 Pt at 2.66 to 2.78 Å and 2 Ni at 2.78 Å [cuboctahedron]", "Ni": "8 Pt (2 at 2.63, 4 at 2.64 and 2 at 2.72 Å) and 4 Cr at 2.78 Å [cuboctahedron]", "Pt1": "4 Cr at 2.71 Å, 2 Ni at 2.72 Å and 6 Pt (4 at 2.74 and 2 at 2.79 Å) [cuboctahedron]", "Pt2": "2 Ni at 2.64 Å, 4 Cr at 2.66 to 2.76 Å and 6 Pt (4 at 2.74 and 2 at 2.81 Å) [cuboctahedron]", "Pt3": "1 Ni at 2.63 Å, 4 Cr (2 at 2.66 and 2 at 2.78 Å) and 7 Pt at 2.73 to 2.81 Å [cuboctahedron]"}, "shortest_distances_of_other_pairs_Å": {"Cr–Cr": 3.78, "Ni–Ni": 3.88}, "lowest_mixture_of_other_formulas": [{"formula": "CrPt2", "space_group": "I4/mmm", "share_of_atoms": 0.75, "formation_energy_eV_per_atom": -0.413, "structure_is_from": "our own calculations"}, {"formula": "NiPt", "space_group": "P4/mmm", "share_of_atoms": 0.25, "formation_energy_eV_per_atom": -0.132, "structure_is_from": "the Materials Project"}], "energy_above_that_mixture_meV_per_atom": 28}, "notes_on_the_results": {"notes": ["The relaxed crystal is itself among the listed phases, one built by analogy with a form of Mn₂NiPt₅."]}, "run_times": {"relaxation_and_ground_state": ["The learned potential PET-OMat, first guess at the structure, which DFT may not use (16 atoms): 9 s on 4 vCPUs (AMD EPYC).", "Our DFT code, r²SCAN single point, 2 runs (16 atoms): 13 s (48 k-points, spin-polarised) and 24 s (210 k-points, light settings) on 4 vCPUs (AMD EPYC).", "Our DFT code, r²SCAN single point, 23 runs (spin-polarised): from 16 s (16 atoms, 216 k-points, light settings) to 4.0 min (64 atoms, 112 k-points) on 16 vCPUs, summing to 22 min.", "Our DFT code, r²SCAN relaxation, 6 runs (spin-polarised): from 32 s (16 atoms, 180 k-points, 5 steps) to 3.8 min (64 atoms, 40 k-points, 4 steps) on 16 vCPUs (AMD EPYC), summing to 9.7 min.", "Our DFT code, r²SCAN single point with band energies (16 atoms, 448 k-points, bands at 195 k-points, spin-polarised): 62 s on 16 vCPUs (AMD EPYC).", "Our DFT code, r²SCAN single point with density of states (16 atoms, 108 k-points, 864-point k-mesh for the density of states, spin-polarised): 32 s on 16 vCPUs (AMD EPYC).", "Our DFT code, r²SCAN+SOC single point with density of states (16 atoms, 108 k-points, 864-point k-mesh for the density of states): 2.1 min on 16 vCPUs (AMD EPYC).", "Together these used 9.6 vCPU-hours."]}}